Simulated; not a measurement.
{"formula": "LiAgPbBr4", "space_group": "Imma", "property": "spin–orbit splittings at the band edges", "method": {"name": "r²SCAN with spin–orbit coupling", "program": "dft", "known_error": "In our tests on 11 semiconductors with no atom heavier than tellurium, r²SCAN's split-off energies were typically 5% under the measured ones (in Carrier and Wei, arXiv:cond-mat/0403409), while its gaps are usually too narrow, and its spin splittings have had only one test against measurement (Sakano et al., arXiv:1205.3005)."}, "notes": ["The bands, and so the gap, were made self-consistent with spin–orbit coupling, with no atom moved.", "The crystal has an inversion, which with time reversal keeps every level twofold, so no band's spins are split.", "The ground state's gap with the coupling is from another run, whose band edges were sought in another way.", "Coordinates of k are in the reciprocal axes of the conventional cell.", "The remaining notes are on the crystal's structure and ground state.", "r²SCAN+rVV10 puts Cu's and Ag's filled d levels too high, so such a compound's gap is typically 1 to 2 eV too narrow, and can close.", "With spin–orbit coupling a gap in r²SCAN+rVV10 is usually too narrow, so it needn't be nearer the real one than the gap without."], "values": {"r²SCAN_gap_without_the_coupling_eV": 3.24, "r²SCAN_gap_with_the_coupling_eV": 2.79, "valence_top_at": "near k = (0, 0.17, 1)", "conduction_bottom_at": "Γ", "valence_spin_splitting_meV": 0, "valence_spin_splitting_coefficient_α_eV_Å": 0, "conduction_spin_splitting_meV": 0, "conduction_spin_splitting_coefficient_α_eV_Å": 0}, "structure": {"cell": {"a": 8.099, "b": 8.626, "c": 11.692}, "sites": [["Li", "4c", 0.25, 0.25, 0.25], ["Ag", "4e", 0, 0.25, 0.6621], ["Pb", "4a", 0, 0, 0], ["Br", "8h", 0, 0.0338, 0.2553], ["Br", "8i", 0.2407, 0.25, 0.4923]], "relaxed_in": "r²SCAN+rVV10", "starting_structure": "a calculated one from the Alexandria database"}, "ground_state": {"method": "r²SCAN+rVV10", "program": "dft", "energy_above_hull_meV_per_atom": 46, "magnetic_order": "none"}, "notes_on_the_results": {"notes": ["Without the coupling, neither edge is a threefold level that lies clear of the other bands, so no split-off energy is given."]}, "run_times": {"this_property": ["r²SCAN single point, 2 runs (14 atoms): 17 s (3×3×3 k-mesh) and 29 s (5×5×5 k-mesh) on 4 vCPUs (Intel Xeon).", "r²SCAN single point with band energies (14 atoms, 3×3×3 k-mesh, bands at 55 k-points): 8 s on 16 vCPUs (Intel Xeon).", "r²SCAN single point with band energies (14 atoms, 3×3×3 k-mesh, bands at 28 k-points): 26 s on 4 vCPUs (Intel Xeon).", "r²SCAN+SOC single point with band energies (14 atoms, 3×3×3 k-mesh, with a search for the band edges over many further k-points): 19 s on 16 vCPUs (Intel Xeon).", "Together these used 12 vCPU-minutes."]}}